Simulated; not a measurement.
{"fragment": "CHC", "formula": "C2H", "covered_by": "O*, 14 in the cell, or 13.9 a nm²", "face": "Rh(111)", "about": "Part of a network of reactions for the thermal atomic layer deposition of Rh on itself. The slab was cut from the crystal at rev-vdW-DF2's lattice (a = 3.811 Å), and is 6.6 Å thick, with its lowest 50% of atoms held. In rev-vdW-DF2's tests of this slab with Cl, CO and an adatom, a finer k-mesh than the energies' moved an energy of adsorption by up to 0.01 eV (0.6%), a wider cell (where the site was the same) by 0.04 eV (2.1%), and more held layers by 0.06 eV (3.0%), where the percentages are of those energies' mean size. The clean slab has no moment in rev-vdW-DF2, but r²SCAN+rVV10 has a magnetic state that is 3 meV an atom lower, which isn't used.", "method": "Plane-wave PAW DFT in our DFT code. rev-vdW-DF2 made the structures and vibrations, from starts that learned potentials proposed, and r²SCAN+rVV10, optB88-vdW and RPBE are single points on those structures. optB88-vdW is close kin to rev-vdW-DF2, so their agreement shows little. RPBE has no dispersion, so it binds large fragments too weakly, to the slab and to each other. A star marks what is adsorbed. Energies are electronic, with no zero-point energy unless they say so. PET-MAD ran with D3 dispersion. The slab is Rh64, with its lowest 32 atoms held, in a cell of 1.01 nm² by 25 Å, with a dipole correction. Its k-mesh is 2×2 shifted for structures and 3×3 shifted for energies, which are extrapolated from a Gaussian smearing of 0.2 eV. Each energy had a search for lower electronic states. rev-vdW-DF2's also tested for a magnet, and the other methods have spin only where it found one. In a bond or a structure the slab's atoms are marked (s) and the layer's (l), and z is from the slab's highest atom under the layer alone. Atoms count as bonded within 1.22 times the sum of their covalent radii plus 0.1 Å, and hollows of different stacking aren't told apart. Wavenumbers are with the slab held still, so by the reduced mass the stretch of a bond to one of its atoms is too low, by up to about half where that atom is much the lighter. The layer is held still too, so the stretch of a heavy atom's bond to one of its light atoms can be several times too low. The layer's copies are spectators, and whatever the equation names is added to them. Every structure has that same count, which stay whole on the slab but are arranged anew, and its energy is taken against the layer alone, as its own search arranged it, which needn't be the lowest way. What is added can squeeze the spectators into the rest of a small cell, which can cost more than on a wide face at this coverage. Only a metal atom that is added, bare or in a complex, may bond to spectators, and not if one of its ligands is their like. Any other bond to one counts as another species, and so as another step. Whether such a layer would form, or last at a process's temperature, isn't tested here.", "the_layer_alone_in_rev-vdW-DF2": {"copies_by_their_bonds": {"O to 3 Rh": 14}}, "known_errors": ["Against 9 binding energies of H, O and small molecules on Ru, Rh and Ir, derived from measurements, the mean absolute error was 0.33 eV (29% of the mean size) in rev-vdW-DF2, 0.49 (43%) in r²SCAN+rVV10, 0.33 (29%) in optB88-vdW and 0.29 (25%) in RPBE. In rev-vdW-DF2, all of them were too strong. RPBE's error is mostly that of NH₃ and two alkanes, which it binds too weakly or not at all. In rev-vdW-DF2, 7 differences between them of over 0.2 eV (0.61 on average) were 25% off, and 100% had the right sign. So rev-vdW-DF2 missed our pass mark (0.2 eV and 25%, with differences under 50% off and 85% right in sign). Trends between faces are barely tested. No measured case had a halogen, a precursor or a large ligand, or was on Mo or a compound.", "That check is of clean faces. Among spectators only two values were checked, water's binding among O on Ru and CO's barrier to burning among O on Rh (with 0.44 of a layer, against the measured 0.5), and the mean absolute error was 0.18 eV (20% of the mean size) in rev-vdW-DF2, 0.33 (37%) in r²SCAN+rVV10, 0.18 (21%) in optB88-vdW and 0.27 (30%) in RPBE. These are too few for a pass.", "A lower arrangement may exist. A fragment that is no step's reactant has seldom had such a start.", "Of 161 random states and tops on covered faces, a search twice as long from another seed found one lower by over 0.1 eV for 29 (18%), by 1.12 eV at most, and only a higher one for 25. It found one for 1 of the 2 that had none.", "In 14 random cases with no spin in the narrower cells, VASP's r²SCAN+rVV10 gave the saddles' heights over their two ends within 0.008 eV of this program's on average (1.0% of their mean size), and 0.04 eV at worst."], "search": "The learned potential PET-MAD relaxed 56 starts, and then 32 changes to the lowest. Some were set aside, as a spectator rose out of contact with the slab (20 starts); it bonded to a spectator (4 starts); two spectators came within bonding distance (2 starts). Another learned potential relaxed the lowest again. DFT relaxed 5 of the proposed structures.", "reaction": "2 CH4(g) → CHC* + 3.5 H2(g)", "its_energy_eV": {"covered": {"rev-vdW-DF2": 5.22, "r²SCAN+rVV10": 5.42, "optB88-vdW": 5.24, "RPBE": 6.18, "range": "0.96 eV, 17% of their mean size (0.20 eV without RPBE)", "signs": "agree"}, "clean": {"rev-vdW-DF2": 2.44, "r²SCAN+rVV10": 2.57, "optB88-vdW": 2.57, "RPBE": 3.2}}, "rise_from_the_clean_face_eV": {"rev-vdW-DF2": 2.78, "r²SCAN+rVV10": 2.85, "optB88-vdW": 2.67, "RPBE": 2.98, "range": "0.31 eV, 11% of their mean size (0.18 eV without RPBE)", "signs": "agree"}, "in_rev-vdW-DF2": {"bonded": "C to 3 Rh", "bonded_on_the_clean_face": "C to 3 Rh (×2)", "bonds_to_the_slab_Å": {"C1–Rh(s)": [2.11, 2.14, 2.16]}, "own_bonds_Å": {"C1–C2": 1.24, "C2–H3": 1.07}, "bader_charge_e": -0.17, "bader_charges_e": {"C1": -0.18, "C2": -0.18, "H3": 0.19}, "work_function_eV": {"the_layer_alone": 6.72, "with_it": 6.07}, "wavenumbers_cm-1": "140 168 274 343 361 560 620 1794 3340", "to_the_nearest_spectators_Å": ["C1–O(l) 2.59", "C1–O(l) 2.63", "C1–O(l) 2.72"], "structure_Å": "C1 0.00 0.00 1.33; C2 0.05 0.06 2.57; H3 0.10 0.11 3.64; Rh(s) -0.07 -1.61 -0.10; Rh(s) -1.38 0.71 -0.14; Rh(s) 1.27 0.75 -0.18; O(l) 2.58 -0.01 1.07; O(l) -1.33 2.25 1.08; O(l) 1.27 -2.40 1.11"}, "run_times": ["a search for a fragment's layers with the learned potential PET-MAD (84 atoms): 712 s on 16 vCPUs (AMD EPYC).", "anneals by molecular dynamics, and relaxations with a learned potential, and not DFT (78 atoms): 91 s on one shared H100.", "relaxations with a learned potential, and not DFT, 2 runs (78 to 81 atoms): 1 s each on one shared H100.", "rev-vdW-DF2 relaxation of a slab in our DFT code, 8 runs (78 to 81 atoms): 37 to 963 s each on 16 vCPUs (AMD EPYC, Intel Xeon).", "rev-vdW-DF2 single point on a slab in our DFT code, with a search for lower electronic states, 4 runs (78 to 81 atoms): 27 to 977 s each on 16 vCPUs (AMD EPYC, Intel Xeon).", "a search for a fragment's poses with the learned potential PET-MAD (67 atoms): 129 s on 16 vCPUs (AMD EPYC).", "a search for a fragment's poses among spectators with the learned potential PET-MAD (81 atoms): 313 s on 16 vCPUs (Intel Xeon).", "r²SCAN+rVV10 single point on a slab in our DFT code, with a search for lower electronic states, 2 runs (78 to 81 atoms): 140 to 175 s each on 16 vCPUs (AMD EPYC).", "optB88-vdW single point on a slab in our DFT code, with a search for lower electronic states, 2 runs (78 to 81 atoms): 70 to 100 s each on 16 vCPUs (AMD EPYC, Intel Xeon).", "RPBE single point on a slab in our DFT code, with a search for lower electronic states, 2 runs (78 to 81 atoms): 42 to 45 s each on 16 vCPUs (AMD EPYC).", "rev-vdW-DF2 force constants of an adsorbate by finite differences in our DFT code (81 atoms): 264 s on 16 vCPUs (AMD EPYC)."]}